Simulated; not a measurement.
{"series": "On SrF₂(111), a reagent hands one acac to one Sr atom, and leaves with one of the surface's halogen atoms", "what_changes": "the reagent", "about": "These values are gathered from the members' own records, and the series may have further members that aren't given here. A pair of members is compared in the methods that have both. The methods disagree on it if two put it in opposite orders, each by more than any stated margin, and it's otherwise too close to tell if one is within that margin. Signs are counted likewise. A percentage is null where the mean size is within the margin. Agreement between methods doesn't show that they're right.", "quantities": [{"quantity": "the adsorption energy, in eV", "methods_and_checks": ["A model of a step in thermal atomic layer etching. Materials and reagents are varied systematically, so this pair needn't be a known or workable etch. A star marks what is bound to the surface. Each gas is the one written molecule, though some would condense or form dimers, as those of Al and Ga do strongly. Plane-wave PAW DFT on slabs in the DFT code, with no zero-point terms. A learned potential proposed the structures, r²SCAN+rVV10 converged them, and any other method is a single point on those. This sort missed our check against the temperatures at which chlorosilanes begin to exchange Cl for F on fluoride powders, which tests only an order. Over 14 cases, the path's highest point over the free reagent in r²SCAN+rVV10 put 16 of 22 like pairs (73%) in the measured order, where the mark was 75% and chance gives 50%. No other reagent or sort of surface was tested. Si(CH₃)₄, which doesn't react, lay above SiCl₄ on 5 of the 5 fluorides that have both values, where the mark was 5 of 6. No single step's measured barrier was found. RPBE has no dispersion term, so can put a state that dispersion binds, as it does a large adsorbed molecule, far too high. The methods' agreement is therefore also counted without it. A search with twice the effort and another seed led DFT to a highest saddle or a product over 0.1 eV lower in 8 of 28 repeated cases (by up to 1.19 eV), and to another sort of outcome in 3. On bare oxides alone, it found a lower one in 4 of 7. "], "members": [{"member": "Hacac", "note": "F* + Hacac → acac* + HF. acac is acetylacetonate. Its own record lists a doubt.", "r²SCAN+rVV10": -0.9, "HSE06-D3(BJ)": -0.93, "rev-vdW-DF2": -0.72, "RPBE": 0.1, "ωB97M-V": -0.91}, {"member": "Sn(acac)₂", "note": "F* + Sn(acac)₂ → acac* + SnF(acac). acac is acetylacetonate. The gas is bound as an adduct, by its Sn to the surface's F.", "r²SCAN+rVV10": -1.25, "HSE06-D3(BJ)": -1.37, "rev-vdW-DF2": -0.95, "RPBE": 0.55, "ωB97M-V": -1.21}], "agreement": {"margin": 0.03, "all methods but RPBE": {"on_each_member's_sign": {"agree": 2, "disagree": 0}, "on_each_pair's_order": {"agree": 1, "disagree": 0}}, "all methods": {"on_each_member's_sign": {"agree": 0, "disagree": 2}, "on_each_pair's_order": {"agree": 0, "disagree": 1}}, "HSE06-D3(BJ) against r²SCAN+rVV10": {"on_each_member's_sign": {"agree": 2, "disagree": 0}, "on_each_pair's_order": {"agree": 1, "disagree": 0}, "mean_difference": -0.075, "mean_absolute_difference_as_percent_of_the_mean_size": 7.0, "mean_absolute_difference_in_changes_between_members_as_percent_of_their_mean_size": 25.7}, "rev-vdW-DF2 against r²SCAN+rVV10": {"on_each_member's_sign": {"agree": 2, "disagree": 0}, "on_each_pair's_order": {"agree": 1, "disagree": 0}, "mean_difference": 0.24, "mean_absolute_difference_as_percent_of_the_mean_size": 22.3, "mean_absolute_difference_in_changes_between_members_as_percent_of_their_mean_size": 34.3}, "ωB97M-V against r²SCAN+rVV10": {"on_each_member's_sign": {"agree": 2, "disagree": 0}, "on_each_pair's_order": {"agree": 1, "disagree": 0}, "mean_difference": 0.015, "mean_absolute_difference_as_percent_of_the_mean_size": 2.3, "mean_absolute_difference_in_changes_between_members_as_percent_of_their_mean_size": 14.3}, "RPBE against r²SCAN+rVV10": {"on_each_member's_sign": {"agree": 0, "disagree": 2}, "on_each_pair's_order": {"agree": 0, "disagree": 1}, "mean_difference": 1.4, "mean_absolute_difference_as_percent_of_the_mean_size": 130.2, "mean_absolute_difference_in_changes_between_members_as_percent_of_their_mean_size": 228.6}}}, {"quantity": "the reaction energy, in eV", "methods_and_checks": ["A model of a step in thermal atomic layer etching. Materials and reagents are varied systematically, so this pair needn't be a known or workable etch. A star marks what is bound to the surface. Each gas is the one written molecule, though some would condense or form dimers, as those of Al and Ga do strongly. Plane-wave PAW DFT on slabs in the DFT code, with no zero-point terms. A learned potential proposed the structures, r²SCAN+rVV10 converged them, and any other method is a single point on those. This sort missed our check against the temperatures at which chlorosilanes begin to exchange Cl for F on fluoride powders, which tests only an order. Over 14 cases, the path's highest point over the free reagent in r²SCAN+rVV10 put 16 of 22 like pairs (73%) in the measured order, where the mark was 75% and chance gives 50%. No other reagent or sort of surface was tested. Si(CH₃)₄, which doesn't react, lay above SiCl₄ on 5 of the 5 fluorides that have both values, where the mark was 5 of 6. No single step's measured barrier was found. RPBE has no dispersion term, so can put a state that dispersion binds, as it does a large adsorbed molecule, far too high. The methods' agreement is therefore also counted without it. A search with twice the effort and another seed led DFT to a highest saddle or a product over 0.1 eV lower in 8 of 28 repeated cases (by up to 1.19 eV), and to another sort of outcome in 3. On bare oxides alone, it found a lower one in 4 of 7. "], "members": [{"member": "Hacac", "note": "F* + Hacac → acac* + HF. acac is acetylacetonate. Its own record lists a doubt.", "r²SCAN+rVV10": 0.4, "HSE06-D3(BJ)": 0.32, "rev-vdW-DF2": 0.53, "RPBE": 1.18, "ωB97M-V": 0.32}, {"member": "Sn(acac)₂", "note": "F* + Sn(acac)₂ → acac* + SnF(acac). acac is acetylacetonate.", "r²SCAN+rVV10": 0.18, "HSE06-D3(BJ)": 0.1, "rev-vdW-DF2": 0.28, "RPBE": 0.63, "ωB97M-V": 0.18}], "agreement": {"margin": 0.03, "all methods but RPBE": {"on_each_member's_sign": {"agree": 2, "disagree": 0}, "on_each_pair's_order": {"agree": 1, "disagree": 0}}, "all methods": {"on_each_member's_sign": {"agree": 2, "disagree": 0}, "on_each_pair's_order": {"agree": 1, "disagree": 0}}, "HSE06-D3(BJ) against r²SCAN+rVV10": {"on_each_member's_sign": {"agree": 2, "disagree": 0}, "on_each_pair's_order": {"agree": 1, "disagree": 0}, "mean_difference": -0.08, "mean_absolute_difference_as_percent_of_the_mean_size": 27.6, "mean_absolute_difference_in_changes_between_members_as_percent_of_their_mean_size": 0.0}, "rev-vdW-DF2 against r²SCAN+rVV10": {"on_each_member's_sign": {"agree": 2, "disagree": 0}, "on_each_pair's_order": {"agree": 1, "disagree": 0}, "mean_difference": 0.115, "mean_absolute_difference_as_percent_of_the_mean_size": 39.7, "mean_absolute_difference_in_changes_between_members_as_percent_of_their_mean_size": 13.6}, "ωB97M-V against r²SCAN+rVV10": {"on_each_member's_sign": {"agree": 2, "disagree": 0}, "on_each_pair's_order": {"agree": 1, "disagree": 0}, "mean_difference": -0.04, "mean_absolute_difference_as_percent_of_the_mean_size": 13.8, "mean_absolute_difference_in_changes_between_members_as_percent_of_their_mean_size": 36.4}, "RPBE against r²SCAN+rVV10": {"on_each_member's_sign": {"agree": 2, "disagree": 0}, "on_each_pair's_order": {"agree": 1, "disagree": 0}, "mean_difference": 0.615, "mean_absolute_difference_as_percent_of_the_mean_size": 212.1, "mean_absolute_difference_in_changes_between_members_as_percent_of_their_mean_size": 150.0}}}]}